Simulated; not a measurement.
{"formula": "Zn3In2S6", "space_group": "P3m1", "property": "relaxed structure and ground state", "method": {"name": "vdW-DF-cx", "program": "VASP 6.6.1", "in_general": "The crystal is relaxed with density functional theory in VASP, a plane-wave PAW code, using vdW-DF-cx, a nonlocal van der Waals functional, with spin. DFT starts from a learned potential's guess (PET-MAD or PET-OMat) where that lies near the starting structure, and from the starting structure too where the guess goes far. A few collinear magnetic orders are tried wherever a moment survives, and the relaxation keeps the starting symmetry unless such an order lowers it. All this is at 0 K, for perfectly ordered crystals, without zero-point energy, spin–orbit coupling or a Hubbard U. VASP gives the energies, forces and stresses, and our own optimiser moves the atoms and the cell, with the stress corrected for the finite cutoff."}, "structure": {"cell": {"a": 3.856, "c": 18.194}, "sites": [["Zn", "1a", 0, 0, 0], ["Zn", "1a", 0, 0, 0.422], ["Zn", "1b", "1/3", "2/3", 0.5896], ["In", "1b", "1/3", "2/3", 0.1846], ["In", "1c", "2/3", "1/3", 0.7957], ["S", "1a", 0, 0, 0.2425], ["S", "1a", 0, 0, 0.5553], ["S", "1a", 0, 0, 0.8761], ["S", "1b", "1/3", "2/3", 0.0458], ["S", "1b", "1/3", "2/3", 0.3835], ["S", "1b", "1/3", "2/3", 0.7226]], "relaxed_in": "vdW-DF-cx", "starting_structure": "a calculated one from the Materials Project", "before_relaxation": {"space_group": "P3m1", "cell": {"a": 3.906, "c": 18.784}, "sites": [["Zn", "1a", 0, 0, 0], ["Zn", "1a", 0, 0, 0.4266], ["Zn", "1b", "1/3", "2/3", 0.5981], ["In", "1b", "1/3", "2/3", 0.1764], ["In", "1c", "2/3", "1/3", 0.8028], ["S", "1a", 0, 0, 0.2313], ["S", "1a", 0, 0, 0.5636], ["S", "1a", 0, 0, 0.8804], ["S", "1b", "1/3", "2/3", 0.0429], ["S", "1b", "1/3", "2/3", 0.3894], ["S", "1b", "1/3", "2/3", 0.7323]]}}, "values": {"volume_Å3_per_atom": 21.3, "density_g_per_cm3": 4.38, "formation_energy_eV_per_atom": -0.66, "band_gap_eV": 0.09, "least_direct_gap_eV": 0.09, "magnetic_order": "none"}, "notes_on_the_results": {"notes": ["Relaxed Zn₃In₂S₆: space group P3m1, 11 atoms in the primitive cell, 21.30 Å³ per atom, 4.38 g/cm³", "Neighbours: Zn1, Zn2 and Zn3 have 4 S at 2.25 to 2.42 Å [ZnS₄ tetrahedron, angles 106 to 113°]. In1 has 4 S (3 at 2.46 and 1 at 2.53 Å) [InS₄ tetrahedron, angles 103 to 115°]. In2 has 6 S (3 at 2.59 and 3 at 2.66 Å) [InS₆ octahedron, angles 86 to 96°]. S1 has 3 In at 2.46 Å. S2 has 4 Zn (3 at 2.31 and 1 at 2.42 Å). S3 and S6 have 1 Zn at 2.25 to 2.42 Å and 3 In at 2.59 to 2.66 Å. S4 has 3 Zn at 2.38 Å and 1 In at 2.53 Å. S5 has 3 Zn at 2.33 Å. The shortest Zn–Zn distance is 3.78 Å and In–In 3.86 Å.", "The strongest bonds, judged by their lengths, form layers, and the shortest contact between those is Zn–S at 3.27 Å.", "DFT ends in this structure both from the starting structure and from a learned potential's guess.", "Formation energy: −0.660 eV per atom, from hcp Zn (space group P6_3/mmc), tetragonal In (space group I4/mmm) and orthorhombic S₈ (space group Fddd).", "Magnetism: no moments. No lower state came from starting with parallel spins.", "Band gap (vdW-DF-cx): 0.09 eV, direct, at Γ."]}, "run_times": {"this_calculation": ["VASP, vdW-DF-cx single point, 5 runs (11 atoms): from 59 s (25 k-points, spin-polarised, light settings) to 1.8 min (144 k-points, light settings) on 16 vCPUs, summing to 6.8 min.", "The learned potential PET-OMat, finite-difference Hessian to precondition DFT's relaxation, 3 runs (11 atoms): 7 to 9 s each on 4 vCPUs (AMD EPYC), summing to 24 s.", "VASP, vdW-DF-cx relaxation, 3 runs (11 atoms): from 4.7 min (36 k-points, 6 steps) to 5.7 min (300 k-points, 3 steps) on 16 vCPUs, summing to 16 min.", "VASP, vdW-DF-cx single point with band energies (11 atoms, 225 k-points, bands at 93 k-points): 3.5 min on 16 vCPUs (AMD EPYC).", "Together these used 7.0 vCPU-hours."]}}